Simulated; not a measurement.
{"formula": "CaAgCl3", "space_group": "C2/m", "property": "relaxed structure and formation energy", "method": {"name": "r²SCAN+rVV10", "program": "dft"}, "notes": ["A learned potential took the relaxation's first steps, and DFT finished it. No distortion of lower symmetry was looked for, except any that an order of spins or orbitals brings, so the crystal may be unstable against one.", "The hull is built from a list of measured and predicted phases of these elements, in the same method. Most of those were relaxed by a learned potential and then loosely by DFT, which in a few left the potential's cell as it was.", "In our tests the cohesive energies of 22 transition metals missed by 0.4 eV per atom on average, and a compound carries its elements' errors in proportion.", "A label such as Cl1 counts that element's sites, in the structure's order.", "The formation energy is relative to fcc Ag, fcc Ca and Cl₂ molecules.", "Our list of phases has no other structure of this formula, so none was compared.", "r²SCAN+rVV10 puts Cu's and Ag's filled d levels too high, so such a compound's gap is typically 1 to 2 eV too narrow, and can close."], "values": {"formation_energy_eV_per_atom": -1.919, "energy_above_hull_meV_per_atom": 35, "cohesive_energy_eV_per_atom": 3.78, "band_gap_eV": 3.61, "gap_is_direct": false, "least_direct_gap_eV": 3.62, "density_g_per_cm3": 3.27, "volume_Å3_per_atom": 25.79, "magnetic_order": "none", "dimensions_of_bonding": 3, "is_polar": false, "nearest_neighbours_Å": {"Ag–Cl": 2.52, "Ca–Cl": 2.71}, "neighbours": {"Ag": "4 Cl (2 at 2.52, 1 at 2.57 and 1 at 2.87 Å) and 1 Ag at 2.94 Å [AgCl₄, with angles of 90, 119 and 121°]", "Ca": "6 Cl (2 at 2.71, 2 at 2.72 and 2 at 2.76 Å) [CaCl₆ octahedron, angles 82 to 95°]", "Cl1": "2 Ag at 2.57 and 2.87 Å and 2 Ca at 2.76 Å", "Cl2": "1 Ag at 2.52 Å and 2 Ca at 2.71 and 2.72 Å"}, "lowest_mixture_of_other_formulas": [{"formula": "CaCl2", "space_group": "Pbca", "share_of_atoms": 0.6, "formation_energy_eV_per_atom": -2.808, "structure_is_by_analogy": true}, {"formula": "AgCl", "space_group": "Fm-3m", "share_of_atoms": 0.4, "formation_energy_eV_per_atom": -0.673, "structure_is_from": "the Materials Project"}], "energy_above_that_mixture_meV_per_atom": 35}, "structure": {"cell": {"a": 7.129, "b": 12.4, "c": 6.347, "beta": 113.17}, "sites": [["Ag", "4i", 0.0927, 0, 0.252], ["Ca", "4g", 0, 0.3315, 0], ["Cl", "4i", 0.267, 0, 0.7446], ["Cl", "8j", 0.2354, 0.3226, 0.7513]], "relaxed_in": "r²SCAN+rVV10", "before_relaxation": {"source": "a calculated one from the Alexandria database", "space_group": "C2/m", "cell": {"a": 7.187, "b": 12.646, "c": 6.579, "beta": 113.39}, "sites": [["Ag", "4i", 0.1032, 0, 0.2551], ["Ca", "4g", 0, 0.3332, 0], ["Cl", "4i", 0.2649, 0, 0.7463], ["Cl", "8j", 0.2381, 0.3223, 0.7606]]}}, "notes_on_the_results": {"notes": ["Through its 4 Cl, Ag shares an edge with 1 Ag, and corners with 8 Ca. Through its 6 Cl, Ca shares edges with 3 Ca, and corners with 8 Ag.", "The CaCl₂ in the mixture lies 10 meV per atom below a measured form, which is in space group Pnnm (COD 1011280).", "The relaxed crystal is itself among the listed phases, one from Alexandria.", "No moments survive from a start with parallel spins.", "The band gap is indirect, from the zone-boundary point k = (0, 0, 0.5) to Γ. The least direct gap lies at Γ. Here k is in the reciprocal axes of the conventional cell."], "on_the_method": {"known_error": "On compounds with a large volume per atom in our tests, it missed measured formation enthalpies by 0.06 eV per atom and volumes by 1.7% on average. Its competing phases and elements may have used any of our builds. Put on one zero, their energies agreed within 0.13 meV per atom in nine of ten, but about one magnetic run in fifty ended in another state."}}, "run_times": {"relaxation_and_ground_state": ["The learned potential PET-MAD, first guess at the structure, which DFT may not use (10 atoms): 13 s on 4 vCPUs (Intel Xeon).", "r²SCAN+rVV10 single point (10 atoms, 36 k-points, spin-polarised): 10 s on 4 vCPUs (Intel Xeon).", "r²SCAN+rVV10 single point (10 atoms, 160 k-points): 6 s on 16 vCPUs (AMD EPYC).", "r²SCAN+rVV10 relaxation (10 atoms, 36 k-points, 6 steps): 4 s on 16 vCPUs (AMD EPYC).", "r²SCAN+rVV10 single point with band energies (10 atoms, 36 k-points, bands at 98 k-points): 6 s on 16 vCPUs (AMD EPYC).", "r²SCAN+rVV10 single point with band energies (10 atoms, 36 k-points, bands at 31 k-points): 23 s on 4 vCPUs (Intel Xeon).", "Together these used 7.3 vCPU-minutes."]}}